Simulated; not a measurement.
{"material": "La on 4H-SiC(0001)", "family": "contacts to silicon carbide", "design": {"semiconductor": "4H-SiC", "face": "(0001)", "contact": "La"}, "name": "La on 4H-SiC(0001)", "semiconductor": "4H-SiC", "semiconductor_face": "(0001)", "contact": "La", "contact_structure": "fcc", "contact_space_group": "Fm-3m", "spin": "none, so any magnetic order is left out", "terminating_element": null, "segregated_element": null, "method": "Periodic cells of alternating semiconductor and contact, each with two interfaces and its own orientation of the contact, which takes the strain. The learned potential PET-MAD chose each cell's endings and arrangement. Our DFT code then relaxed all but the semiconductor's middle in r²SCAN (PAW, 480 eV). A barrier joins r²SCAN's Fermi level to the bulk's HSE06 band edges through the electrostatic potential in that middle, with spin–orbit coupling in the valence edge. It is the named face's, and the interface energy is the mean of that face's and the opposite one's. The interface energy is against the bulk semiconductor and the strained contact, whose strain energy is the learned potential's, at the chemical potentials given, which are in the middle of any range that is left free, and against the pure element for any added atoms. That with no reservoir has each cell at the potentials that favour it least, of those that the two crystals allow. A relaxation has settled once its forces are under 0.12 eV/Å and the next step promises under 0.03 eV, or once they are under 0.35 eV/Å and two steps have gained under 0.03 eV.", "check_against_measurements": {"summary": "This method failed its comparison with measurements on such contacts. Against 8 published barriers of cleanly laid or reacted contacts on bare 6H-SiC, it was 0.39 eV off (root mean square), and 0.18 eV too high on average. Seven more, on oxygen-covered 3C-SiC, were 0.71 eV too low. Over all 15, the difference between two contacts was 0.51 eV off, which is worse than the 0.41 eV of predicting none, and had the right sign in only 12 of 23 pairs that differ by 0.2 eV or more. Most compounds, and interface energies, are unchecked. The calculated gaps are 0.11 to 0.14 eV under the measured ones in Hara's thesis (Kyoto University). So these values are this method's, and aren't known to be a real contact's.", "properties": {}}, "notes": ["on this polar face the barrier is rough, as the potential's slope in the semiconductor's middle is followed in a straight line to the face", "every interface is clean and at 0 K; the search lets the outer 3 to 4 Å of each crystal mix, which for a reactive metal can take up most or all of the contact, as that may be only 11 Å thick", "the search is short and can miss the lowest arrangement, and the barriers have no image lowering or band bending", "the k-mesh is shifted to leave out the zone's centre, so states at a band's very edge aren't sampled; a negative barrier means that the Fermi level lies in the band, and its size is rough", "VASP supplied the band edges' small steps from the k-mesh to the true extrema, and the spin–orbit shift", "the search could add or remove outer atoms, so the element that meets the contact needn't be the one that usually ends this face"], "caution": "Some of these results are doubtful; see the notes after them.", "electron_barrier_eV": 1.06, "hole_barrier_eV": 2.07, "hse06_band_gap_eV": 3.14, "interface_energy_J_per_m2": 1.0, "interface_energy_with_no_reservoir_J_per_m2": 1.17, "values_are": "means over the cells", "cells_without_a_result": 0, "barrier_standard_error_eV": 0.19, "barrier_standard_error_is": "from the 0.27 eV by which such a contact's cells usually scatter", "chemical_potentials_against_the_elements_eV": {"Si": -0.36, "C": -0.36, "La": 0.0}, "cells": [{"contact_face": "(111)", "contact_strains_percent": [-5.0, -5.0], "area_angstrom2": 32.8, "formula": "C32La15Si35", "electron_barrier_eV": 0.99, "hole_barrier_eV": 2.15, "interface_energy_J_per_m2": 1.0, "rough_electron_barrier_at_the_opposite_face_eV": 2.08, "depth_of_the_deepest_atom_whose_bonding_differs_from_the_bulks_angstrom": 5.1, "k_mesh": [6, 6, 1], "largest_force_eV_per_angstrom": 0.136, "relaxation_settled": false, "thickest_mixed_layer_angstrom": 0.0, "contact_atoms": 15, "contact_atoms_over_3.6_angstrom_from_the_semiconductors": 9, "structure_from_the_learned_potential": {"lattice_angstrom": [[6.152, 0.0, 0.0], [-3.076, 5.327, 0.0], [-0.653, 0.189, 37.552]], "species": ["La", "La", "La", "Si", "Si", "Si", "C", "C", "C", "C", "Si", "Si", "Si", "Si", "C", "C", "C", "C", "Si", "Si", "Si", "Si", "C", "C", "C", "C", "Si", "Si", "Si", "Si", "C", "C", "C", "C", "Si", "Si", "Si", "Si", "C", "C", "C", "C", "Si", "Si", "Si", "Si", "C", "C", "C", "C", "Si", "Si", "Si", "Si", "C", "C", "C", "C", "Si", "Si", "Si", "Si", "Si", "C", "C", "C", "C", "Si", "Si", "Si", "La", "La", "La", "La", "La", "La", "La", "La", "La", "La", "La", "La"], "cartesian_positions_angstrom": [[-1.567, 4.403, -14.873], [4.621, 0.936, -14.573], [1.539, 2.666, -13.039], [-0.267, 5.176, -12.229], [-1.536, 2.945, -12.22], [-2.814, 5.18, -12.229], [1.532, 2.66, -10.42], [-1.541, 2.666, -10.355], [-0.01, 5.318, -10.358], [-3.073, 5.32, -10.361], [3.036, 1.791, -9.798], [1.535, 4.396, -9.795], [0.032, 1.791, -9.792], [-1.543, 4.435, -9.709], [3.076, 1.771, -7.89], [1.536, 4.437, -7.885], [-0.002, 1.77, -7.884], [-1.539, 4.437, -7.851], [4.611, 0.884, -7.258], [1.539, 0.892, -7.246], [0.004, 3.544, -7.244], [3.07, 3.543, -7.248], [0.007, 3.548, -5.346], [1.54, 0.89, -5.349], [3.074, 3.548, -5.35], [4.618, 0.887, -5.355], [1.541, 4.44, -4.726], [3.08, 1.772, -4.728], [-1.537, 4.437, -4.731], [0.001, 1.773, -4.726], [1.538, 4.44, -2.836], [3.076, 1.776, -2.836], [-1.538, 4.44, -2.836], [0.0, 1.776, -2.836], [0.0, 0.0, -2.205], [-1.538, 2.664, -2.205], [3.076, 0.0, -2.205], [1.538, 2.664, -2.205], [0.0, 0.0, -0.312], [-1.538, 2.664, -0.312], [3.076, 0.0, -0.312], [1.538, 2.664, -0.312], [1.538, 4.44, 0.312], [3.076, 1.776, 0.312], [-1.538, 4.44, 0.312], [0.0, 1.776, 0.312], [1.538, 4.44, 2.199], [3.076, 1.776, 2.199], [-1.538, 4.44, 2.199], [0.0, 1.776, 2.199], [0.0, 3.552, 2.83], [1.538, 0.888, 2.83], [3.076, 3.552, 2.83], [4.614, 0.888, 2.83], [-0.033, 3.581, 4.813], [1.558, 0.953, 4.693], [3.044, 3.51, 4.691], [4.643, 0.871, 4.768], [1.55, 4.415, 5.388], [3.12, 1.757, 5.396], [-1.632, 4.502, 5.264], [0.022, 1.79, 5.386], [-2.567, 5.036, 7.277], [0.205, 1.628, 7.307], [1.77, 4.35, 7.304], [3.225, 1.698, 7.358], [-1.259, 4.297, 8.412], [1.7, 2.584, 8.013], [4.822, 2.413, 8.161], [3.422, -0.038, 8.169], [6.039, 0.214, 10.032], [3.18, 1.764, 10.9], [-0.142, 3.675, 10.832], [2.08, 0.731, 13.656], [-0.6, 2.186, 13.783], [2.448, 4.318, 13.616], [3.084, 1.898, 16.684], [0.351, 3.864, 16.729], [0.081, 0.62, 17.167], [-2.071, 3.815, 19.364], [3.752, 0.328, 19.987], [0.976, 2.528, 20.595]]}, "structure_relaxed_in_r2scan": {"lattice_angstrom": [[6.152, 0.0, 0.0], [-3.076, 5.327, 0.0], [-0.716, -0.86, 37.842]], "species": ["La", "La", "La", "Si", "Si", "Si", "C", "C", "C", "C", "Si", "Si", "Si", "Si", "C", "C", "C", "C", "Si", "Si", "Si", "Si", "C", "C", "C", "C", "Si", "Si", "Si", "Si", "C", "C", "C", "C", "Si", "Si", "Si", "Si", "C", "C", "C", "C", "Si", "Si", "Si", "Si", "C", "C", "C", "C", "Si", "Si", "Si", "Si", "C", "C", "C", "C", "Si", "Si", "Si", "Si", "Si", "C", "C", "C", "C", "Si", "Si", "Si", "La", "La", "La", "La", "La", "La", "La", "La", "La", "La", "La", "La"], "cartesian_positions_angstrom": [[-1.561, 4.434, -14.695], [4.634, 0.887, -14.579], [1.533, 2.669, -13.029], [-0.164, 5.24, -12.235], [-1.542, 2.838, -12.234], [-2.908, 5.238, -12.23], [1.536, 2.664, -10.418], [-1.538, 2.675, -10.366], [-0.012, 5.319, -10.367], [-3.065, 5.32, -10.364], [3.044, 1.793, -9.792], [1.538, 4.402, -9.79], [0.031, 1.793, -9.79], [-1.538, 4.438, -9.714], [3.076, 1.774, -7.884], [1.538, 4.439, -7.88], [0.001, 1.775, -7.88], [-1.538, 4.438, -7.844], [4.613, 0.888, -7.26], [1.539, 0.895, -7.243], [0.006, 3.547, -7.242], [3.07, 3.545, -7.243], [0.002, 3.55, -5.344], [1.538, 0.889, -5.345], [3.075, 3.55, -5.345], [4.615, 0.886, -5.355], [1.539, 4.441, -4.729], [3.079, 1.774, -4.73], [-1.538, 4.439, -4.73], [-0.002, 1.774, -4.729], [1.538, 4.44, -2.836], [3.076, 1.776, -2.836], [-1.538, 4.44, -2.836], [0.0, 1.776, -2.836], [0.0, 0.0, -2.205], [-1.538, 2.664, -2.205], [3.076, 0.0, -2.205], [1.538, 2.664, -2.205], [0.0, 0.0, -0.312], [-1.538, 2.664, -0.312], [3.076, 0.0, -0.312], [1.538, 2.664, -0.312], [1.538, 4.44, 0.312], [3.076, 1.776, 0.312], [-1.538, 4.44, 0.312], [0.0, 1.776, 0.312], [1.538, 4.44, 2.199], [3.076, 1.776, 2.199], [-1.538, 4.44, 2.199], [0.0, 1.776, 2.199], [0.0, 3.552, 2.83], [1.538, 0.888, 2.83], [3.076, 3.552, 2.83], [4.614, 0.888, 2.83], [-0.031, 3.569, 4.796], [1.56, 0.931, 4.695], [3.047, 3.504, 4.696], [4.64, 0.873, 4.756], [1.548, 4.416, 5.382], [3.112, 1.75, 5.406], [-1.62, 4.484, 5.262], [0.025, 1.782, 5.386], [-2.551, 5.031, 7.308], [0.182, 1.626, 7.291], [1.766, 4.345, 7.284], [3.21, 1.685, 7.356], [-1.278, 4.294, 8.508], [1.664, 2.59, 8.005], [4.81, 2.366, 8.21], [3.423, -0.062, 8.177], [5.931, 0.025, 10.079], [2.901, 1.653, 10.733], [-0.137, 3.489, 10.839], [1.65, 0.092, 13.744], [-1.39, 1.534, 13.798], [1.972, 3.583, 13.762], [2.837, 1.644, 17.02], [-0.145, 3.453, 16.662], [-0.022, -0.01, 17.06], [-2.137, 3.398, 19.731], [4.054, -0.165, 19.729], [0.905, 1.725, 20.825]]}}, {"contact_face": "(100)", "contact_strains_percent": [0.8, -3.0], "area_angstrom2": 41.0, "formula": "C38La17Si37", "electron_barrier_eV": 1.14, "hole_barrier_eV": 2.0, "interface_energy_J_per_m2": 1.0, "rough_electron_barrier_at_the_opposite_face_eV": 2.36, "k_mesh": [6, 4, 1], "largest_force_eV_per_angstrom": 0.195, "relaxation_settled": false, "thickest_mixed_layer_angstrom": 1.6, "contact_atoms": 17, "contact_atoms_over_3.6_angstrom_from_the_semiconductors": 7, "structure_from_the_learned_potential": {"lattice_angstrom": [[0.0, 5.327, 0.0], [-7.689, -2.664, 0.0], [0.868, 0.018, 34.013]], "species": ["La", "La", "La", "Si", "La", "La", "Si", "C", "C", "C", "C", "C", "Si", "Si", "Si", "Si", "Si", "C", "C", "C", "C", "C", "Si", "Si", "Si", "Si", "Si", "C", "C", "C", "C", "C", "Si", "Si", "Si", "Si", "Si", "C", "C", "C", "C", "C", "Si", "Si", "Si", "Si", "Si", "C", "C", "C", "C", "C", "Si", "Si", "Si", "Si", "Si", "C", "C", "C", "C", "C", "Si", "Si", "Si", "Si", "Si", "C", "Si", "Si", "C", "C", "C", "Si", "Si", "C", "Si", "C", "La", "C", "La", "La", "C", "La", "La", "La", "La", "La", "La", "La", "La", "La"], "cartesian_positions_angstrom": [[-5.443, 2.452, -13.193], [-1.156, 2.438, -12.351], [-3.105, -0.271, -12.55], [0.013, -0.215, -11.376], [-4.086, 2.394, -9.844], [-6.578, -0.168, -9.829], [-1.745, 4.593, -9.883], [-1.542, 4.468, -7.936], [-4.64, -0.919, -7.914], [-6.12, 1.737, -7.906], [-7.68, -0.876, -7.811], [-3.082, 1.793, -7.772], [-1.53, 0.934, -7.291], [-6.16, -1.829, -7.257], [-4.61, 0.841, -7.239], [-7.685, 0.908, -7.255], [-3.086, 3.579, -7.239], [-1.535, 0.88, -5.355], [-6.147, -1.785, -5.341], [-7.697, 0.901, -5.347], [-3.07, 3.566, -5.336], [-4.621, 0.876, -5.331], [-7.692, -0.89, -4.746], [-4.618, -0.893, -4.725], [-6.153, 1.774, -4.728], [-1.537, 4.451, -4.722], [-3.071, 1.771, -4.745], [-7.69, -0.888, -2.836], [-4.614, -0.888, -2.836], [-6.152, 1.776, -2.836], [-1.538, 4.44, -2.836], [-3.076, 1.776, -2.836], [-6.152, 0.0, -2.205], [-3.076, 0.0, -2.205], [-4.614, 2.664, -2.205], [0.0, 0.0, -2.205], [-1.538, 2.664, -2.205], [-6.152, 0.0, -0.312], [-3.076, 0.0, -0.312], [-4.614, 2.664, -0.312], [0.0, 0.0, -0.312], [-1.538, 2.664, -0.312], [-7.69, -0.888, 0.312], [-4.614, -0.888, 0.312], [-6.152, 1.776, 0.312], [-1.538, 4.44, 0.312], [-3.076, 1.776, 0.312], [-7.69, -0.888, 2.199], [-4.614, -0.888, 2.199], [-6.152, 1.776, 2.199], [-1.538, 4.44, 2.199], [-3.076, 1.776, 2.199], [-1.538, 0.888, 2.83], [-6.152, -1.776, 2.83], [-7.69, 0.888, 2.83], [-3.076, 3.552, 2.83], [-4.614, 0.888, 2.83], [-1.515, 0.878, 4.768], [-6.183, -1.78, 4.734], [-7.698, 0.87, 4.771], [-3.056, 3.561, 4.706], [-4.617, 0.909, 4.7], [-7.691, -0.886, 5.455], [-4.623, -0.884, 5.233], [-6.161, 1.772, 5.351], [-1.531, 4.43, 5.404], [-3.064, 1.786, 5.304], [-4.617, -0.892, 7.048], [-4.603, 2.705, 7.692], [-3.159, 0.018, 7.681], [-3.076, 1.789, 7.166], [-6.152, 1.756, 7.255], [-1.549, 4.421, 7.37], [-5.988, -0.002, 7.904], [-7.651, 2.614, 8.038], [-7.676, -0.862, 7.493], [-1.686, 2.639, 8.118], [-5.123, -0.08, 9.624], [-4.969, 2.492, 10.553], [-2.156, 2.536, 9.981], [-2.355, -0.299, 10.4], [-7.524, -0.522, 10.57], [-4.968, -0.13, 10.958], [-2.341, 2.442, 13.054], [-4.824, -0.255, 13.426], [-7.613, 2.323, 13.619], [-7.549, -0.075, 15.761], [-4.893, 2.44, 16.303], [-2.151, -0.294, 16.074], [-7.347, 2.461, 19.026], [-5.056, -0.2, 18.425], [-2.298, 2.479, 18.608]]}, "structure_relaxed_in_r2scan": {"lattice_angstrom": [[0.0, 5.327, 0.0], [-7.689, -2.664, 0.0], [1.721, -0.356, 34.506]], "species": ["La", "La", "La", "Si", "La", "La", "Si", "C", "C", "C", "C", "C", "Si", "Si", "Si", "Si", "Si", "C", "C", "C", "C", "C", "Si", "Si", "Si", "Si", "Si", "C", "C", "C", "C", "C", "Si", "Si", "Si", "Si", "Si", "C", "C", "C", "C", "C", "Si", "Si", "Si", "Si", "Si", "C", "C", "C", "C", "C", "Si", "Si", "Si", "Si", "Si", "C", "C", "C", "C", "C", "Si", "Si", "Si", "Si", "Si", "C", "Si", "Si", "C", "C", "C", "Si", "Si", "C", "Si", "C", "La", "C", "La", "La", "C", "La", "La", "La", "La", "La", "La", "La", "La", "La"], "cartesian_positions_angstrom": [[-5.424, 2.494, -13.215], [-0.755, 2.452, -12.667], [-2.97, -0.297, -12.614], [0.051, -0.191, -11.344], [-4.038, 2.462, -9.843], [-6.491, -0.124, -9.732], [-1.77, 4.693, -9.866], [-1.545, 4.47, -7.943], [-4.638, -0.923, -7.927], [-6.124, 1.742, -7.906], [-7.687, -0.877, -7.816], [-3.088, 1.788, -7.795], [-1.536, 0.931, -7.287], [-6.158, -1.832, -7.239], [-4.614, 0.847, -7.23], [-7.696, 0.914, -7.243], [-3.088, 3.579, -7.231], [-1.542, 0.884, -5.356], [-6.144, -1.783, -5.335], [-7.7, 0.9, -5.343], [-3.071, 3.565, -5.339], [-4.624, 0.875, -5.332], [-7.694, -0.893, -4.743], [-4.615, -0.89, -4.722], [-6.156, 1.774, -4.726], [-1.54, 4.454, -4.722], [-3.078, 1.771, -4.74], [-7.69, -0.888, -2.836], [-4.614, -0.888, -2.836], [-6.152, 1.776, -2.836], [-1.538, 4.44, -2.836], [-3.076, 1.776, -2.836], [-6.152, 0.0, -2.205], [-3.076, 0.0, -2.205], [-4.614, 2.664, -2.205], [0.0, 0.0, -2.205], [-1.538, 2.664, -2.205], [-6.152, 0.0, -0.312], [-3.076, 0.0, -0.312], [-4.614, 2.664, -0.312], [0.0, 0.0, -0.312], [-1.538, 2.664, -0.312], [-7.69, -0.888, 0.312], [-4.614, -0.888, 0.312], [-6.152, 1.776, 0.312], [-1.538, 4.44, 0.312], [-3.076, 1.776, 0.312], [-7.69, -0.888, 2.199], [-4.614, -0.888, 2.199], [-6.152, 1.776, 2.199], [-1.538, 4.44, 2.199], [-3.076, 1.776, 2.199], [-1.538, 0.888, 2.83], [-6.152, -1.776, 2.83], [-7.69, 0.888, 2.83], [-3.076, 3.552, 2.83], [-4.614, 0.888, 2.83], [-1.55, 0.873, 4.783], [-6.158, -1.763, 4.702], [-7.696, 0.888, 4.738], [-3.053, 3.528, 4.741], [-4.6, 0.903, 4.705], [-7.691, -0.886, 5.364], [-4.603, -0.887, 5.263], [-6.149, 1.79, 5.284], [-1.538, 4.421, 5.429], [-3.081, 1.77, 5.423], [-4.618, -0.882, 7.091], [-4.688, 2.73, 7.827], [-3.184, -0.063, 7.917], [-3.082, 1.757, 7.386], [-6.153, 1.816, 7.124], [-1.555, 4.414, 7.411], [-6.087, 0.081, 7.68], [-7.623, 2.66, 7.904], [-7.665, -0.875, 7.278], [-1.492, 2.586, 8.097], [-3.729, -0.387, 9.707], [-3.78, 2.164, 10.56], [-1.352, 2.372, 9.987], [-1.22, -0.578, 10.61], [-6.527, -0.878, 10.31], [-3.82, -0.464, 11.038], [-1.187, 2.204, 13.211], [-3.906, -0.472, 13.501], [-6.572, 2.197, 13.722], [-6.519, -0.625, 16.214], [-4.015, 2.147, 16.393], [-1.302, -0.5, 16.221], [-6.476, 2.161, 19.184], [-4.03, -0.508, 18.712], [-1.356, 2.127, 18.728]]}}], "notes_on_the_results": {"notes": ["the relaxation of cells 1 and 2 stopped before it had settled, so those values aren't a fully relaxed interface's", "in 1 of its 2 cells the two crystals have mixed, so the interface isn't abrupt: the barrier there is that of the mixed layer found, and not of the contact's own crystal and face, and the interface energy includes the heat of that reaction, as far as this thin cell and short search let it go", "the search could add or remove atoms at the chemical potentials given, as if from a reservoir, and the interface energy includes what that gained; had the two crystals been their only source, with pure elements left over, the same cells would give 1.17 J/m², or less if those elements reacted in turn"]}, "run_times": ["structure search with the learned potential PET-MAD, 2 runs (82 to 92 atoms): 476 to 512 s each on 16 vCPUs (AMD EPYC).", "r²SCAN relaxation in our DFT code, 2 runs (82 to 92 atoms): 353 to 642 s each on 16 vCPUs (AMD EPYC, Intel Xeon).", "r²SCAN single point in our DFT code (82 atoms): 257 s on 16 vCPUs (Intel Xeon).", "r²SCAN single point in our DFT code (92 atoms): 134 s on 16 vCPUs (Intel Xeon)."]}